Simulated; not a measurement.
{"formula": "InGa7As8", "space_group": "F-43m", "property": "point defect", "of": {"defect": "As on In's site"}, "method": {"name": "HSE06 supercell at one k-point, with the atoms held where r²SCAN left them after a search in PBEsol, and corrected for its size", "program": "VASP 6.6.1, with our DFT code for the band gap and the permittivities, and pydefect 0.10.1 for the correction", "known_error": "This sort of defect wasn't checked systematically, but donors' levels deeper than 0.1 eV were 0.3 eV from measured ones on average, and anion vacancies' 0.5 eV."}, "notes": ["Charges from +2 to 0 were calculated, in a supercell of 64 atoms whose images lie 11.4 Å apart. There, at one mean-value k-point, away from Γ, VASP relaxed nine defect structures with PBEsol, and then, with r²SCAN, the best at each charge that the defect held. A relaxation stops, often at its first step in the second functional, once it is predicted to gain under 4 meV more in the first or 8 meV in the second, and that gain is counted. One that runs out of steps may have up to 50 meV left. The size correction (after Kumagai and Oba) uses a static permittivity of 14.1.", "Only the nearest neighbours are listed, so longer bonds may be left out."], "caution": "Some of these results are doubtful; see the notes after them.", "structure": {"cell": {"a": 11.448}, "sites": [["In", "4a", 0, 0, 0], ["Ga", "4b", 0.5, 0.5, 0.5], ["Ga", "24g", 0.0001, 0.25, 0.25], ["As", "16e", 0.1298, 0.1298, 0.1298], ["As", "16e", 0.625, 0.625, 0.625]], "relaxed_in": "r²SCAN", "starting_structure": "an ordered model of a disordered alloy, made by putting other elements into a structure from the Materials Project or the Crystallography Open Database and relaxing it with the learned potential PET-OMat"}, "values": {"host_band_gap_eV": 1.05, "stable_charges": [2, 1, 0], "further_charges_may_be_stable": true, "transition_levels": [{"charges": "+2/+1", "above_valence_band_eV": 0.59, "below_conduction_band_eV": 0.46}, {"charges": "+1/0", "above_valence_band_eV": null, "below_conduction_band_eV": null}]}, "ground_state": {"method": "r²SCAN", "program": "our DFT code", "energy_above_hull_meV_per_atom": 14, "magnetic_order": "none"}, "notes_on_the_results": {"notes": ["VASP then ran HSE06 on four of the defect's structures and on the perfect cell, with the atoms held. Those are the states that were stable in r²SCAN or might become so, and the hybrid hasn't tested any other charge. The valence-band top is the perfect cell's highest level, moved by r²SCAN's step from its k-point to the true top, and the gap of 1.1 eV is HSE06's by our DFT code.", "A carrier that is widely spread in r²SCAN isn't shown to be localised in the hybrid. In so small a cell its exchange with itself and the size correction then make its level too deep, so that isn't settled.", "As the Fermi level rises through the gap, the defect's charge goes from +2 to +1, then 0. (+2/+1) lies 0.59 eV above the valence-band top and 0.46 eV below the conduction-band bottom. (+1/0) isn't settled, and came out 0.91 eV above the valence-band top and 0.14 eV below the conduction-band bottom. No negative state was found to be stable in the gap.", "Counting from the valence-band top, the study from r²SCAN's energies, in the same gap, has (+2/+1) at 0.44 eV; (+1/0) not settled.", "At a charge of +2, it has 4 As at 2.47 Å, where In had 4 As at 2.57 Å. At a charge of +1, with one unpaired electron and 66% of the atoms' spin on four As, it has 4 As at 2.50 to 2.54 Å, where In had 4 As at 2.57 Å. At a charge of 0, it has 4 As at 2.54 Å, where In had 4 As at 2.57 Å.", "No run was made at a negative charge, since the search stops where PBEsol shows no level of the defect's own for more electrons, so such a state isn't ruled out. Not every starting structure settled in the search for a distortion that traps an electron at a charge of +2, so a lower state at a charge of +1 may have been missed.", "The remaining notes are on the crystal's structure and ground state.", "At its size, the gap in r²SCAN is typically 20 to 40% too narrow, by our tests, and can be under half the real one."]}, "run_times": {"this_property": ["Our DFT code, r²SCAN single point (16 atoms, 3×3×3 k-mesh): 6 s on 4 vCPUs (AMD EPYC).", "Our DFT code, HSE06 single point (16 atoms, 4×4×4 k-mesh): 68 s on 16 vCPUs (AMD EPYC).", "Our DFT code, r²SCAN single point with band energies (16 atoms, 4×4×4 k-mesh, bands at 4 k-points): 10 s on 4 vCPUs (AMD EPYC).", "Our DFT code, r²SCAN DFPT Γ-point phonons, permittivity and Born charges with their ground state (16 atoms, 5×5×5 k-mesh, 5×5×5 k-mesh for the density and further k-points of its own for the field's response): 1.9 min on 16 vCPUs (AMD EPYC).", "pydefect, finite-size charge corrections, 9 runs: 2 to 4 s each on 4 vCPUs, summing to 24 s.", "Its runs, timed or not, include those on the perfect crystal, and the semilocal search for the defect's structures."]}}